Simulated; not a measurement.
{"formula": "Sc6Rh5Sn", "space_group": "Immm", "property": "plasma frequency and Fermi velocity", "method": {"name": "r²SCAN", "program": "The DFT code and BoltzTraP2 26.3.1", "known_error": "In our tests on 28 metals, its plasma frequencies missed the measured ones by 13% in the median and were mostly too high, most of all in the magnets Fe and FeSn, at 1.7 and 2.6 times the measured."}, "notes": ["BoltzTraP2 interpolated the bands from 3112 irreducible k-points. The sums over the Fermi surface are at 300 K, without spin–orbit coupling. The plasma frequency is Drude's, unscreened. All electrons are taken to have one mean free path λ, which isn't calculated. Correlations that make electrons heavier are left out."], "values": {"plasma_frequency_eV": 3.67, "rms_fermi_velocity_1e5_m_per_s": 4.89, "resistivity_times_mean_free_path_1e-16_ohm_m2": 18.8, "lowest_plasma_frequency_eV": 3.62, "highest_plasma_frequency_eV": 3.71, "resistivity_times_mean_free_path_along_best_axis_1e-16_ohm_m2": 18.3, "resistivity_times_mean_free_path_along_worst_axis_1e-16_ohm_m2": 19.3}, "structure": {"cell": {"a": 4.613, "b": 6.564, "c": 13.889}, "sites": [["Sc", "4g", 0, 0.2319, 0], ["Sc", "8l", 0, 0.258, 0.3271], ["Rh", "2b", 0, 0.5, 0.5], ["Rh", "4i", 0, 0, 0.1679], ["Rh", "4j", 0.5, 0, 0.3354], ["Sn", "2c", 0.5, 0.5, 0]], "relaxed_in": "r²SCAN", "starting_structure": "a calculated one from the Alexandria database"}, "ground_state": {"method": "r²SCAN", "program": "dft", "energy_above_hull_meV_per_atom": 81, "magnetic_order": "none"}, "notes_on_the_results": {"notes": ["The plasma frequency is 3.71 eV along c, 3.66 along a and 3.62 along b, with a root mean square of 3.67. On their own k-mesh, these sums have 0.38 states per eV and atom at the Fermi level.", "The resistivity times λ is 18.3 × 10⁻¹⁶ Ω m² along c, 18.6 along b and 19.3 along a, with a harmonic mean of 18.8."]}, "run_times": {"this_property": ["r²SCAN single point with band energies, 12 runs (12 atoms, 192 k-points): from 12 s (bands at 159 k-points) to 58 s (bands at 320 k-points) on 16 vCPUs (Intel Xeon), summing to 7.5 min.", "BoltzTraP2, band interpolation and Boltzmann transport, 5 runs (12 atoms, 8 bands): from 4 s (66 irreducible k-points) to 68 s (3,112 irreducible k-points) on 4 vCPUs (AMD EPYC), summing to 96 s.", "Together these used 2.1 vCPU-hours."]}}